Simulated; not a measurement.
{"formula": "TiCo4Pt", "space_group": "F-43m", "property": "optical response and colour of a metal", "method": {"name": "r²SCAN", "program": "dft", "known_error": "In our tests on 21 metals, its reflectance near 633 nm missed the measured one by 4 percentage points in the median, but by 19 to 28 in copper, TiN and AuAl₂, and in an earlier test by 38 in VN."}, "notes": ["The spectrum is that of independent particles, without local fields or spin–orbit coupling. The free electrons' damping isn't calculated, but taken as 0.1 eV. The transitions between bands are smeared by 0.1 eV, and their lifetimes, which would smooth peaks and dips, are left out.", "A reflectance is a flat surface's at normal incidence, and the colour is that of its mirror reflection in daylight. They and ε are means over polarisations. The film is free-standing and has that mean ε, and the sunlight is AM1.5G. The sphere is far smaller than the wavelength, and a value for a range is a mean over photon energy. The dip is the lowest clear local minimum from 390 to 750 nm, and its place is only rough.", "These are the figures of the magnetic order that is given, and can change much with that order. The plasma energy and colour can be far off if the moments are false.", "The lowest plasmon is taken as the first energy at which ε₁ rises through zero with an ε₂ under 2, or under 5 if that zero is sharp. The strongest peak of energy loss can lie far higher. Over 8 eV ε₁ often grazes zero, so the plasmon can be many eV wide, and another zero could have counted. Its energy hasn't been tested against measurement.", "The remaining notes are on the crystal's structure and ground state.", "r²SCAN puts the magnetic metals Cr, Fe and Co too low in energy beside many of their compounds, so one that has been made can seem unstable, most of all where that element is among its competing phases.", "r²SCAN can give a metal moments that are too large, or that the real one lacks, and can choose the wrong order."], "structure": {"cell": {"a": 6.666}, "sites": [["Ti", "4a", 0, 0, 0], ["Co", "16e", 0.6254, 0.6254, 0.6254], ["Pt", "4c", 0.25, 0.25, 0.25]], "relaxed_in": "r²SCAN", "starting_structure": "a calculated one from the Alexandria database"}, "values": {"unscreened_plasma_energy_of_free_electrons_eV": 3.49, "lowest_plasmon_eV": 9.0, "interband_onset_eV": null, "reflectance_percent": {"450 nm": 53, "550 nm": 57, "633 nm": 61, "650 nm": 62}, "permittivity_at_633_nm": {"ε1": -6.0, "ε2": 23}, "dip_in_reflectance": {"wavelength_nm": 450, "reflectance_percent": 53}, "interband_ε2": {"0.5 eV": 85, "0.75 eV": 67, "1 eV": 66, "1.25 eV": 48, "1.5 eV": 35, "2 eV": 22, "3 eV": 21, "5 eV": 8.2}, "plasmonic_quality_−ε1/ε2_at_633_nm": 0.26, "colour_CIELAB": {"L*": 81, "a*": 0, "b*": 4, "C*": 4}, "sunlight_absorbed_by_an_opaque_piece_percent": 36, "daylight_through_a_10_nm_film_percent": 20, "absorption_of_a_small_sphere_in_water_um2_per_um3": {"400 to 700 nm": 13, "700 to 1350 nm": 3.6}, "mean_interband_ε2_from_800_to_2500_nm": 59}, "ground_state": {"method": "r²SCAN", "program": "dft", "energy_above_hull_meV_per_atom": 53, "magnetic_order": "ferrimagnetic"}, "notes_on_the_results": {"notes": ["The mean ε₁ first rises through zero at 0.70 eV, but with an ε₂ of 72 that is too damped to count as a plasmon. The lowest zero that is sharp, or has little loss, is the plasmon at 9.00 eV.", "The mean ε₂ of the transitions between bands is already over 1 at 0.3 eV, the lowest energy that is looked at, so no onset is given. A clear window, in which it stays under 1 just above the plasmon, is looked for only where the plasmon lies under 5 eV.", "The absorption of a small sphere of it in water has no strong, clear peak between 0.5 and 5 eV, but rises to 59 μm² per μm³ by 5 eV. The sphere's plasmon needs ε₁ near −3.5 and a small ε₂."]}, "run_times": {"this_property": ["r²SCAN single point with independent-particle optics (6 atoms, 11×11×11 k-mesh, 108 bands, k·p interpolation between the k-points, spin-polarised): 84 s on 4 vCPUs (AMD EPYC)."]}}